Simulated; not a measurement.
{"formula": "BaCaMgSbAs", "space_group": "Cmc2_1", "property": "Mössbauer parameters", "of": {"nucleus": "121Sb"}, "method": {"name": "r²SCAN+rVV10", "program": "dft", "known_error": "In our tests its isomer shifts missed 16 measured ones by 0.5 mm/s on average, and its quadrupole couplings missed 83 measured ones of various elements, three of them Sb's, by 10% in the median."}, "notes": ["The parameters are for atoms at rest. Velocities are for the γ ray of 37.13 keV. The coupling is eQVzz, for the ground level's tabulated quadrupole moment Q of −543 mb (Stone, IAEA, INDC(NDS)-0833, 2021).", "The isomer shift is against InSb, from the density at the nucleus by a straight line that is fitted to the measured shifts of 16 sites. In our tests that line put InSb itself at +0.47 mm/s, and not at zero. How well it ranks similar crystals hasn't been tested.", "Spin–orbit coupling is left out, which can move the gradients at and beside Sb. In our tests it moved some heavy elements' by next to nothing, and Bi's in Bi₂Se₃ by over half.", "Where the asymmetry is near 1, the signs and Vzz's axis say little.", "The remaining notes are on the crystal's structure and ground state.", "Without spin–orbit coupling, a narrow gap in r²SCAN+rVV10 of a compound of Sb, Te, Hg or Tl can be too wide as well as too narrow."], "structure": {"cell": {"a": 4.596, "b": 18.399, "c": 7.204}, "sites": [["Ba", "4a", 0, 0.1913, 0], ["Ca", "4a", 0, 0.0203, 0.2775], ["Mg", "4a", 0, 0.4113, 0.117], ["Sb", "4a", 0, 0.1648, 0.511], ["As", "4a", 0, 0.4478, 0.4893]], "relaxed_in": "r²SCAN+rVV10", "starting_structure": "a calculated one from the Open Quantum Materials Database"}, "values": {"sites": {"Sb": {"isomer_shift_mm_per_s": 1.36, "quadrupole_coupling_mm_per_s": 3.03, "Vzz_1e21_V_per_m2": 6.9, "asymmetry": 0.97}}}, "ground_state": {"method": "r²SCAN+rVV10", "program": "dft", "energy_above_hull_meV_per_atom": 8, "magnetic_order": "none"}, "notes_on_the_results": {"notes": ["At Sb the asymmetry is so near 1 that the quadrupole coupling and Vzz have no sign.", "By Löwdin's projections, Sb's valence shell holds 1.60 s and 4.38 p electrons, of which the p orbital along the axis of Vzz holds 1.43 electrons, and the two across it 1.48 each on average. These counts move charge from anions to cations, so they compare only between sites with like neighbours, and to about 0.03 electron. In our tests an imbalance of under 0.2 electron followed the gradient poorly. In a few test crystals an s electron was worth about −19 mm/s of shift, and a p electron +1."]}, "run_times": {"this_property": ["r²SCAN+rVV10 single point with electric field gradients (10 atoms, 120 k-points): 39 s on 4 vCPUs (AMD EPYC).", "r²SCAN+rVV10 single point (10 atoms, 120 k-points): 44 s on 4 vCPUs (AMD EPYC).", "Together these used 5.5 vCPU-minutes."]}}